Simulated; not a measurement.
{"formula": "BaSrAg2Sb2", "space_group": "P-3m1", "property": "effective masses", "method": {"name": "r²SCAN+rVV10 without spin–orbit coupling or phonons, as the bare bands' conductivity masses, averaged over each edge's carriers at 300 K", "program": "The DFT code and BoltzTraP2 26.3.1", "known_error": "In our tests against HSE06 with spin–orbit coupling, r²SCAN's mean masses were 8% off for the electrons of 12 semiconductors and 13% off for the holes of nine, which were mostly too light."}, "notes": ["A carrier's mass is the harmonic mean over directions.", "The distance to the next band is the least at one k-point, among the states within 0.1 eV of the edge.", "Spin–orbit coupling on its heavy atoms can change the masses markedly.", "Spin–orbit coupling splits a degenerate valence top, and can make the holes' density-of-states mass lighter.", "The remaining notes are on the crystal's structure and ground state.", "With spin–orbit coupling a gap in r²SCAN+rVV10 is usually too narrow, so it needn't be nearer the real one than the gap without."], "caution": "The crystal's structure or ground state is in some doubt; see the notes after the results.", "structure": {"cell": {"a": 4.804, "c": 8.856}, "sites": [["Ba", "1a", 0, 0, 0], ["Sr", "1b", 0, 0, 0.5], ["Ag", "2d", "1/3", "2/3", 0.2707], ["Sb", "2d", "1/3", "2/3", 0.7406]], "relaxed_in": "r²SCAN+rVV10", "starting_structure": "a calculated one from the Alexandria database"}, "values": {"electron_mass_mₑ": 0.32, "electron_masses_by_direction_mₑ": {"in the ab plane": 0.23, "along c": 1.7}, "electron_density_of_states_mass_mₑ": 1.1, "effective_density_of_conduction_states_at_300_K_per_cm3": 3.1e+19, "conduction_bottom_at": "M", "distance_to_the_next_conduction_band_eV": 0.33, "hole_mass_mₑ": 0.15, "hole_masses_by_direction_mₑ": {"in the ab plane": 0.11, "along c": 0.58}, "hole_density_of_states_mass_mₑ": 0.29, "effective_density_of_valence_states_at_300_K_per_cm3": 4e+18, "valence_top_at": "Γ", "distance_to_the_next_valence_band_eV": 0.0}, "ground_state": {"method": "r²SCAN+rVV10", "program": "dft", "energy_above_hull_meV_per_atom": 0, "magnetic_order": "none"}, "notes_on_the_results": {"notes": ["Two bands meet at the valence top, to within 5 meV.", "The remaining notes are on the crystal's structure and ground state.", "In r²SCAN+rVV10, a gap as narrow as this crystal's is often half the real one, or less."]}, "run_times": {"this_property": ["r²SCAN+rVV10 single point with band energies (6 atoms, 196 k-points, bands at 44 k-points): 24 s on 4 vCPUs (Intel Xeon).", "r²SCAN+rVV10 single point with band energies, 5 runs (6 atoms, 196 k-points): from 8 s (bands at 254 k-points) to 17 s (bands at 176 k-points) on 16 vCPUs (Intel Xeon), summing to 59 s.", "BoltzTraP2, band interpolation and Boltzmann transport (6 atoms, 4 bands, 674 irreducible k-points): 43 s on 4 vCPUs (AMD EPYC).", "Together these used 20 vCPU-minutes."]}}